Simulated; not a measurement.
{"series": "Ions by the loss of O from GeOIₙ, in the gas", "what_changes": "the number of I ligands, n", "about": "These values are gathered from the members' own records, and the series may have further members that aren't given here. A pair of members is compared in the methods that have both. The methods disagree on it if two put it in opposite orders, each by more than any stated margin, and it's otherwise too close to tell if one is within that margin. Signs are counted likewise. A percentage is null where the mean size is within the margin. Agreement between methods doesn't show that they're right.", "quantities": [{"quantity": "the threshold at 0 K of dissociative attachment, with the electron on what is lost, in eV", "methods_and_checks": ["A threshold is the least energy that an electron has to bring for the parts at rest, with no barrier or resonance calculated, and a negative one means that the step gives out energy. Single points in PySCF, in a triple-zeta basis with diffuse functions (quadruple zeta for CCSD(T)), on ωB97X-D3(BJ) structures, with a shared spin–orbit shift and, unless the value is vertical, zero-point energy. A member may never have been made. Each ion has the lowest form that any start reached. Other isomers weren't searched for, and may lie lower. Thresholds of attachment aren't checked against measurements."], "members": [{"member": "e⁻ + GeO → Ge + O⁻", "note": "One determinant may give only part of the spin–orbit lowering of the free Ge, so thresholds that produce it may be too high.", "ωB97M-V": 5.16, "PBE0-D3(BJ)": 5.09, "r²SCAN-D4": 5.26, "B2GP-PLYP-D3(BJ)": 5.42, "CCSD(T)": 5.4}, {"member": "e⁻ + GeOI → GeI + O⁻", "ωB97M-V": 2.58, "PBE0-D3(BJ)": 2.7, "r²SCAN-D4": 2.89, "B2GP-PLYP-D3(BJ)": 2.69, "CCSD(T)": 2.82}, {"member": "e⁻ + GeOI2 → GeI2 + O⁻", "ωB97M-V": 1.94, "PBE0-D3(BJ)": 2.04, "r²SCAN-D4": 2.19, "B2GP-PLYP-D3(BJ)": 2.22, "CCSD(T)": 2.28}], "agreement": {"margin": 0.05, "all methods": {"on_each_member's_sign": {"agree": 3, "disagree": 0}, "on_each_pair's_order": {"agree": 3, "disagree": 0}}, "PBE0-D3(BJ) against ωB97M-V": {"on_each_member's_sign": {"agree": 3, "disagree": 0}, "on_each_pair's_order": {"agree": 3, "disagree": 0}, "mean_difference": 0.05, "mean_absolute_difference_as_percent_of_the_mean_size": 3.0, "mean_absolute_difference_in_changes_between_members_as_percent_of_their_mean_size": 5.9}, "r²SCAN-D4 against ωB97M-V": {"on_each_member's_sign": {"agree": 3, "disagree": 0}, "on_each_pair's_order": {"agree": 3, "disagree": 0}, "mean_difference": 0.22, "mean_absolute_difference_as_percent_of_the_mean_size": 6.8, "mean_absolute_difference_in_changes_between_members_as_percent_of_their_mean_size": 6.5}, "B2GP-PLYP-D3(BJ) against ωB97M-V": {"on_each_member's_sign": {"agree": 3, "disagree": 0}, "on_each_pair's_order": {"agree": 3, "disagree": 0}, "mean_difference": 0.217, "mean_absolute_difference_as_percent_of_the_mean_size": 6.7, "mean_absolute_difference_in_changes_between_members_as_percent_of_their_mean_size": 5.3}, "CCSD(T) against ωB97M-V": {"on_each_member's_sign": {"agree": 3, "disagree": 0}, "on_each_pair's_order": {"agree": 3, "disagree": 0}, "mean_difference": 0.273, "mean_absolute_difference_as_percent_of_the_mean_size": 8.5, "mean_absolute_difference_in_changes_between_members_as_percent_of_their_mean_size": 3.1}}}, {"quantity": "the threshold at 0 K of dissociative ionisation, in eV", "methods_and_checks": ["A threshold is the least energy that an electron has to bring for the parts at rest, with no barrier or resonance calculated, and a negative one means that the step gives out energy. Single points in PySCF, in a triple-zeta basis with diffuse functions (quadruple zeta for CCSD(T)), on ωB97X-D3(BJ) structures, with a shared spin–orbit shift and, unless the value is vertical, zero-point energy. A member may never have been made. Each ion has the lowest form that any start reached. Other isomers weren't searched for, and may lie lower. The check that follows covers only the members that are marked as within it. On 16 measured thresholds of dissociative ionisation (of halomethanes, three hydrides and three carbonyls), ωB97M-V is off by a mean of 0.25 eV (2.1%), which passes the limit of 3% that was set beforehand, as do its trends."], "members": [{"member": "e⁻ + GeO → Ge⁺ + O + 2 e⁻", "ωB97M-V": 14.28, "PBE0-D3(BJ)": 14.29, "r²SCAN-D4": 14.71, "B2GP-PLYP-D3(BJ)": 14.51, "CCSD(T)": 14.59}, {"member": "e⁻ + GeOI → GeI⁺ + O + 2 e⁻", "ωB97M-V": 11.25, "PBE0-D3(BJ)": 11.31, "r²SCAN-D4": 11.68, "B2GP-PLYP-D3(BJ)": 11.21, "CCSD(T)": 11.39}, {"member": "e⁻ + GeOI2 → GeI2⁺ (rearranged) + O + 2 e⁻", "note": "GeI2⁺ has 1 new I–I contact at a bonding distance (3.13 Å). So this value isn't comparable with an intact ion's.", "ωB97M-V": 12.32, "PBE0-D3(BJ)": 12.22, "r²SCAN-D4": 12.52, "B2GP-PLYP-D3(BJ)": 12.44, "CCSD(T)": 12.6}], "agreement": {"margin": 0.05, "all methods": {"on_each_member's_sign": {"agree": 3, "disagree": 0}, "on_each_pair's_order": {"agree": 3, "disagree": 0}}, "PBE0-D3(BJ) against ωB97M-V": {"on_each_member's_sign": {"agree": 3, "disagree": 0}, "on_each_pair's_order": {"agree": 3, "disagree": 0}, "mean_difference": -0.01, "mean_absolute_difference_as_percent_of_the_mean_size": 0.4, "mean_absolute_difference_in_changes_between_members_as_percent_of_their_mean_size": 5.3}, "r²SCAN-D4 against ωB97M-V": {"on_each_member's_sign": {"agree": 3, "disagree": 0}, "on_each_pair's_order": {"agree": 3, "disagree": 0}, "mean_difference": 0.353, "mean_absolute_difference_as_percent_of_the_mean_size": 2.8, "mean_absolute_difference_in_changes_between_members_as_percent_of_their_mean_size": 7.6}, "B2GP-PLYP-D3(BJ) against ωB97M-V": {"on_each_member's_sign": {"agree": 3, "disagree": 0}, "on_each_pair's_order": {"agree": 3, "disagree": 0}, "mean_difference": 0.103, "mean_absolute_difference_as_percent_of_the_mean_size": 1.0, "mean_absolute_difference_in_changes_between_members_as_percent_of_their_mean_size": 8.9}, "CCSD(T) against ωB97M-V": {"on_each_member's_sign": {"agree": 3, "disagree": 0}, "on_each_pair's_order": {"agree": 3, "disagree": 0}, "mean_difference": 0.243, "mean_absolute_difference_as_percent_of_the_mean_size": 1.9, "mean_absolute_difference_in_changes_between_members_as_percent_of_their_mean_size": 5.6}}}, {"quantity": "the threshold at 0 K of dissociative attachment, with the electron on what remains, in eV", "methods_and_checks": ["A threshold is the least energy that an electron has to bring for the parts at rest, with no barrier or resonance calculated, and a negative one means that the step gives out energy. Single points in PySCF, in a triple-zeta basis with diffuse functions (quadruple zeta for CCSD(T)), on ωB97X-D3(BJ) structures, with a shared spin–orbit shift and, unless the value is vertical, zero-point energy. A member may never have been made. Each ion has the lowest form that any start reached. Other isomers weren't searched for, and may lie lower. Thresholds of attachment aren't checked against measurements."], "members": [{"member": "e⁻ + GeO → Ge⁻ + O", "ωB97M-V": 5.47, "PBE0-D3(BJ)": 5.15, "r²SCAN-D4": 5.32, "B2GP-PLYP-D3(BJ)": 5.63, "CCSD(T)": 5.52}, {"member": "e⁻ + GeOI → GeI⁻ + O", "ωB97M-V": 2.59, "PBE0-D3(BJ)": 2.54, "r²SCAN-D4": 2.79, "B2GP-PLYP-D3(BJ)": 2.63, "CCSD(T)": 2.69}, {"member": "e⁻ + GeOI2 → GeI2⁻ + O", "ωB97M-V": 1.51, "PBE0-D3(BJ)": 1.51, "r²SCAN-D4": 1.74, "B2GP-PLYP-D3(BJ)": 1.77, "CCSD(T)": 1.78}], "agreement": {"margin": 0.05, "all methods": {"on_each_member's_sign": {"agree": 3, "disagree": 0}, "on_each_pair's_order": {"agree": 3, "disagree": 0}}, "PBE0-D3(BJ) against ωB97M-V": {"on_each_member's_sign": {"agree": 3, "disagree": 0}, "on_each_pair's_order": {"agree": 3, "disagree": 0}, "mean_difference": -0.123, "mean_absolute_difference_as_percent_of_the_mean_size": 3.9, "mean_absolute_difference_in_changes_between_members_as_percent_of_their_mean_size": 8.1}, "r²SCAN-D4 against ωB97M-V": {"on_each_member's_sign": {"agree": 3, "disagree": 0}, "on_each_pair's_order": {"agree": 3, "disagree": 0}, "mean_difference": 0.0933, "mean_absolute_difference_as_percent_of_the_mean_size": 6.1, "mean_absolute_difference_in_changes_between_members_as_percent_of_their_mean_size": 9.6}, "B2GP-PLYP-D3(BJ) against ωB97M-V": {"on_each_member's_sign": {"agree": 3, "disagree": 0}, "on_each_pair's_order": {"agree": 3, "disagree": 0}, "mean_difference": 0.153, "mean_absolute_difference_as_percent_of_the_mean_size": 4.8, "mean_absolute_difference_in_changes_between_members_as_percent_of_their_mean_size": 5.6}, "CCSD(T) against ωB97M-V": {"on_each_member's_sign": {"agree": 3, "disagree": 0}, "on_each_pair's_order": {"agree": 3, "disagree": 0}, "mean_difference": 0.14, "mean_absolute_difference_as_percent_of_the_mean_size": 4.4, "mean_absolute_difference_in_changes_between_members_as_percent_of_their_mean_size": 5.6}}}]}